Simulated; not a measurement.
{"formula": "Rb2AgI3", "space_group": "Pnma", "property": "relaxed structure and formation energy", "method": {"name": "r²SCAN+rVV10", "program": "our DFT code"}, "notes": ["A learned potential took the relaxation's first steps, and DFT finished it. No distortion of lower symmetry was looked for, except any that an order of spins or orbitals brings, so the crystal may be unstable against one.", "The values with spin–orbit coupling rest on a further run, with no atom moved. All the others leave it out. In our tests on six compounds, our DFT code and VASP differed by 0.01 eV per atom on average in the coupling's effect on the formation energy.", "The hull is built from a list of measured and predicted phases of these elements, in the same method. Most of those were relaxed by a learned potential and then loosely by DFT, which in a few left the potential's cell as it was.", "In our tests the cohesive energies of 22 transition metals missed by 0.4 eV per atom on average, and a compound carries its elements' errors in proportion.", "A label such as Rb1 counts that element's sites, in the structure's order.", "The formation energy is relative to bcc Rb, fcc Ag and solid I₂.", "Our list of phases has no other structure of this formula, so none was compared.", "r²SCAN+rVV10 puts Cu's and Ag's filled d levels too high, so such a compound's gap is typically 1 to 2 eV too narrow, and can close.", "With spin–orbit coupling a gap in r²SCAN+rVV10 is usually too narrow, so it needn't be nearer the real one than the gap without."], "caution": "Some of these results are doubtful; see the notes after them.", "structure": {"cell": {"a": 10.134, "b": 4.869, "c": 19.846}, "sites": [["Rb", "4c", 0.0755, 0.25, 0.2104], ["Rb", "4c", 0.2541, 0.25, 0.9585], ["Ag", "4c", 0.1362, 0.25, 0.6365], ["I", "4c", 0.1925, 0.25, 0.7771], ["I", "4c", 0.3847, 0.25, 0.5706], ["I", "4c", 0.498, 0.25, 0.1016]], "relaxed_in": "r²SCAN+rVV10", "before_relaxation": {"source": "a measured one from the Crystallography Open Database", "space_group": "Pnma", "cell": {"a": 10.258, "b": 4.886, "c": 20.063}, "sites": [["Rb", "4c", 0.0783, 0.25, 0.2113], ["Rb", "4c", 0.2522, 0.25, 0.957], ["Ag", "4c", 0.1362, 0.25, 0.636], ["I", "4c", 0.1879, 0.25, 0.7753], ["I", "4c", 0.3803, 0.25, 0.571], ["I", "4c", 0.4967, 0.25, 0.1018]]}}, "values": {"formation_energy_eV_per_atom": -1.249, "energy_above_hull_meV_per_atom": 0, "cohesive_energy_eV_per_atom": 2.78, "band_gap_eV": 3.11, "gap_is_direct": false, "least_direct_gap_eV": 3.13, "density_g_per_cm3": 4.47, "volume_Å3_per_atom": 40.8, "magnetic_order": "none", "formation_energy_with_spin_orbit_eV_per_atom": -1.235, "band_gap_with_spin_orbit_eV": 2.89, "least_direct_gap_with_spin_orbit_eV": 2.89, "dimensions_of_bonding": 3, "is_polar": false, "nearest_neighbours_Å": {"Ag–I": 2.84, "Rb–I": 3.59}, "neighbours": {"Rb1": "7 I at 3.63 to 3.81 Å", "Rb2": "7 I at 3.59 to 3.79 Å", "Ag": "4 I (1 at 2.84, 1 at 2.85 and 2 at 2.87 Å) [AgI₄ tetrahedron, angles 106 to 116°]", "I1": "1 Ag at 2.85 Å and 5 Rb (2 at 3.63, 1 at 3.65 and 2 at 3.66 Å)", "I2": "1 Ag at 2.84 Å and 5 Rb (2 at 3.59, 2 at 3.71 and 1 at 3.79 Å)", "I3": "2 Ag at 2.87 Å (116° apart) and 4 Rb (2 at 3.70, 1 at 3.77 and 1 at 3.81 Å)"}, "lowest_mixture_of_other_formulas": [{"formula": "RbI", "space_group": "Fm-3m", "share_of_atoms": 0.667, "formation_energy_eV_per_atom": -1.71, "structure_is_from": "the Materials Project"}, {"formula": "AgI", "space_group": "P6_3mc", "share_of_atoms": 0.333, "formation_energy_eV_per_atom": -0.269, "structure_is_from": "the Materials Project"}], "energy_above_that_mixture_meV_per_atom": -20}, "measured": ["Measured at an unlisted temperature: a = 10.258 Å, b = 4.886 Å and c = 20.063 Å (Brown et al., Canadian Journal of Chemistry, 1977; COD 1509392). The relaxed volume is 2.6% smaller. In the measured cell, the relaxed fractional coordinates put every atom within 0.06 Å of its measured place.", "Measured: density 4.23 g/cm³ (K2AgI3 type, single crystal, measured density).", "Measured: volume 41.90 Å³/atom (diffraction)."], "notes_on_the_results": {"notes": ["Through its 4 I, Ag shares corners with 2 Ag (Ag–I–Ag 116°). That count leaves out Rb.", "No moments survive from a start with parallel spins.", "The band gap is indirect, from a point near k = (0.44, 0, 0) to Γ. At their nearest, the two edges' k-points lie 0.28 Å⁻¹ apart. The least direct gap lies at Γ. Here k is in the reciprocal axes of the conventional cell.", "Its band edges weren't searched for again with spin–orbit coupling, so its gap with that may be too wide."], "on_the_method": {"known_error": "On compounds with a large volume per atom in our tests, it missed measured formation enthalpies by 0.06 eV per atom and volumes by 1.7% on average. Its competing phases and elements may have used any of our builds. Put on one zero, their energies agreed within 0.13 meV per atom in nine of ten, but about one magnetic run in fifty ended in another state."}}, "run_times": {"relaxation_and_ground_state": ["The learned potential PET-MAD, first guess at the structure, which DFT may not use (24 atoms): 11 s on 4 vCPUs (AMD EPYC).", "Our DFT code, r²SCAN+rVV10 single point (24 atoms, 12 k-points, spin-polarised): 16 s on 16 vCPUs (AMD EPYC).", "Our DFT code, r²SCAN+rVV10 single point (24 atoms, 8 k-points): 18 s on 4 vCPUs (AMD EPYC).", "Our DFT code, r²SCAN+rVV10 relaxation, 2 runs (24 atoms): 24 s (42 k-points, 2 steps) and 27 s (12 k-points, 6 steps) on 16 vCPUs (AMD EPYC).", "Our DFT code, r²SCAN+rVV10 single point with band energies, 3 runs (24 atoms, 12 k-points): from 17 s (bands at 17 k-points) to 32 s (bands at 37 k-points) on 16 vCPUs (AMD EPYC), summing to 70 s.", "Our DFT code, r²SCAN+rVV10+SOC single point with band energies (24 atoms, 8 k-points, bands at 12 k-points): 41 s on 16 vCPUs (AMD EPYC).", "Together these used 49 vCPU-minutes."]}}